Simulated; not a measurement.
{"formula": "Na3Cd2SbS6", "space_group": "C2/m", "property": "relaxed structure and formation energy", "method": {"name": "r²SCAN", "program": "dft", "known_error": "On compounds other than oxides and halides in our tests, it missed measured formation enthalpies by 0.06 eV per atom and volumes by 1.6% on average. Its competing phases and elements may have used any of our builds. Put on one zero, their energies agreed within 0.13 meV per atom in nine of ten, but about one magnetic run in fifty ended in another state."}, "notes": ["A learned potential took the relaxation's first steps, and DFT finished it. No distortion of lower symmetry was looked for, except any that an order of spins or orbitals brings, so the crystal may be unstable against one.", "The values with spin–orbit coupling rest on a further run, with no atom moved. All the others leave it out.", "The hull is built from a list of measured and predicted phases of these elements, in the same method. Most of those were relaxed by a learned potential and then loosely by DFT, which in a few left the potential's cell as it was.", "A label such as Na1 counts that element's sites, in the structure's order.", "The formation energy is relative to bcc Na, hcp Cd, rhombohedral Sb and orthorhombic S₈.", "Our list of phases has no other structure of this formula, so none was compared."], "caution": "Some of these results are doubtful; see the notes after them.", "structure": {"cell": {"a": 6.68, "b": 11.556, "c": 6.968, "beta": 108.84}, "sites": [["Na", "2a", 0, 0, 0], ["Na", "4g", 0, 0.3331, 0], ["Cd", "4h", 0, 0.1667, 0.5], ["Sb", "2d", 0, 0.5, 0.5], ["S", "4i", 0.2621, 0, 0.7174], ["S", "8j", 0.2292, 0.3439, 0.7219]], "relaxed_in": "r²SCAN", "before_relaxation": {"source": "a calculated one from the Alexandria database", "space_group": "C2/m", "cell": {"a": 6.74, "b": 11.649, "c": 7.037, "beta": 108.83}, "sites": [["Na", "2a", 0, 0, 0], ["Na", "4g", 0, 0.3347, 0], ["Cd", "4h", 0, 0.167, 0.5], ["Sb", "2d", 0, 0.5, 0.5], ["S", "4i", 0.2615, 0, 0.7161], ["S", "8j", 0.2285, 0.344, 0.7216]]}}, "values": {"formation_energy_eV_per_atom": -0.882, "energy_above_hull_meV_per_atom": 15, "cohesive_energy_eV_per_atom": 3.02, "band_gap_eV": 1.1, "gap_is_direct": false, "least_direct_gap_eV": 1.16, "density_g_per_cm3": 3.97, "volume_Å3_per_atom": 21.21, "magnetic_order": "none", "formation_energy_with_spin_orbit_eV_per_atom": -0.879, "band_gap_with_spin_orbit_eV": 1.1, "least_direct_gap_with_spin_orbit_eV": 1.16, "dimensions_of_bonding": 3, "is_polar": false, "nearest_neighbours_Å": {"Sb–S": 2.52, "Cd–S": 2.71, "Na–S": 2.83}, "neighbours": {"Na1": "6 S (4 at 2.83 and 2 at 3.03 Å) [NaS₆ octahedron, angles 79 to 101°]", "Na2": "6 S (2 at 2.83, 2 at 2.85 and 2 at 2.99 Å) [NaS₆ octahedron, angles 79 to 98°]", "Cd": "6 S (2 at 2.71, 2 at 2.72 and 2 at 2.74 Å) [CdS₆ octahedron, angles 82 to 94°]", "Sb": "6 S (2 at 2.52 and 4 at 2.54 Å) [SbS₆ octahedron]", "S1": "1 Sb at 2.52 Å, 2 Cd at 2.71 Å and 3 Na (2 at 2.85 and 1 at 3.03 Å)", "S2": "1 Sb at 2.54 Å, 2 Cd at 2.72 and 2.74 Å and 3 Na (2 at 2.83 and 1 at 2.99 Å)"}, "shortest_distances_of_other_pairs_Å": {"Na–Na": 3.85, "Cd–Sb": 3.85, "Cd–Cd": 3.85, "Na–Cd": 3.97, "Na–Sb": 3.97}, "lowest_mixture_of_other_formulas": [{"formula": "Na3SbS4", "space_group": "P-42_1c", "share_of_atoms": 0.667, "formation_energy_eV_per_atom": -0.941}, {"formula": "CdS", "space_group": "P6_3mc", "share_of_atoms": 0.333, "formation_energy_eV_per_atom": -0.81, "structure_is_from": "the Materials Project"}], "energy_above_that_mixture_meV_per_atom": 15}, "notes_on_the_results": {"notes": ["Through its 6 S, each Na shares edges with 6 Na, 4 Cd and 2 Sb, and corners with 4 Cd and 2 Sb. Through its 6 S, Cd shares edges with 6 Na, 3 Cd and 3 Sb, and corners with 6 Na. Through its 6 S, Sb shares edges with 6 Na and 6 Cd, and corners with 6 Na.", "No moments survive from a start with parallel spins.", "The band gap is indirect, from a point near k = (0.33, 0, −0.61) to Γ. The least direct gap lies at a point near k = (0.63, 0, −0.53). Here k is in the reciprocal axes of the conventional cell.", "Without spin–orbit coupling, a narrow gap in r²SCAN of a compound of Sb, Te, Hg or Tl can be too wide as well as too narrow."]}, "run_times": {"relaxation_and_ground_state": ["The learned potential PET-MAD, first guess at the structure, which DFT may not use (12 atoms): 17 s on 4 vCPUs (Intel Xeon).", "r²SCAN single point, 3 runs (12 atoms): from 7 s (3×3×3 k-mesh) to 26 s (180 k-points) on 4 vCPUs (Intel Xeon), summing to 44 s.", "r²SCAN relaxation (12 atoms, 32 k-points, 5 steps): 15 s on 4 vCPUs (Intel Xeon).", "r²SCAN single point with band energies, 2 runs (12 atoms, 32 k-points): 7 s (bands at 69 k-points) and 8 s (bands at 68 k-points) on 16 vCPUs (Intel Xeon).", "r²SCAN+SOC single point with band energies (12 atoms, 3×3×3 k-mesh, bands at 12 k-points): 7 s on 16 vCPUs (Intel Xeon).", "Together these used 11 vCPU-minutes."]}}